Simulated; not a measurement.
{"formula": "KCeAgTe3", "space_group": "P2_1/m", "property": "effective masses", "method": {"name": "r²SCAN+rVV10 without spin–orbit coupling or phonons, as the bare bands' conductivity masses, averaged over each edge's carriers at 300 K", "program": "The DFT code and BoltzTraP2 26.3.1"}, "notes": ["A carrier's mass is the harmonic mean over directions.", "The distance to the next band is the least at one k-point, among the states within 0.1 eV of the edge.", "A density-of-states mass gives the effective density of states at 300 K, and can lie under the conductivity mass where a band isn't parabolic.", "Spin–orbit coupling on its heavy atoms can change the masses markedly.", "Values are capped at 50 mₑ. A heavier mass is only rough, and the interpolation's noise can make it far too light.", "Coordinates of k are in the reciprocal axes of the conventional cell.", "The remaining notes are on the crystal's structure and ground state.", "r²SCAN leaves the 4f electron of trivalent Ce at the Fermi level, which can make an insulator a metal. A partly filled 4f shell has several states in r²SCAN, and a calculation can end in one that is up to 0.1 eV per atom above the lowest.", "The ground state's two gaps alone don't show whether spin–orbit coupling has inverted the bands.", "r²SCAN+rVV10 puts Cu's and Ag's filled d levels too high, so such a compound's gap is typically 0.6 to 1.1 eV too narrow, and can close."], "caution": "Some of these results are doubtful; see the notes after them.", "structure": {"cell": {"a": 8.559, "b": 4.49, "c": 11.023, "beta": 108.02}, "sites": [["K", "2e", 0.2628, 0.25, 0.3086], ["Ag", "2e", 0.0782, 0.25, 0.5925], ["Ce", "2e", 0.6947, 0.25, 0.1605], ["Te", "2e", 0.0645, 0.25, 0.8445], ["Te", "2e", 0.566, 0.25, 0.8635], ["Te", "2e", 0.7336, 0.25, 0.4431]], "relaxed_in": "r²SCAN+rVV10", "starting_structure": "a calculated one from the Alexandria database"}, "values": {"electron_mass_mₑ": "over 50", "electron_masses_by_direction_mₑ": {"along b": "over 50", "at 4° from [101]": "over 50", "at 12° from [10−1]": "over 50"}, "electron_density_of_states_mass_mₑ": 34, "effective_density_of_conduction_states_at_300_K_per_cm3": 4.9e+21, "conduction_bottom_at": "zone-boundary point k = (0.5, 0, 0)", "distance_to_the_next_conduction_band_eV": 0.0, "hole_mass_mₑ": 1.0, "hole_masses_by_direction_mₑ": {"along b": 0.36, "at 4° from a": 5.7, "at 4° from the normal to the ab plane": 46}, "hole_density_of_states_mass_mₑ": 2.3, "effective_density_of_valence_states_at_300_K_per_cm3": 9e+19, "valence_top_at": "Γ", "distance_to_the_next_valence_band_eV": 0.34}, "ground_state": {"method": "r²SCAN+rVV10", "program": "dft", "energy_above_hull_meV_per_atom": 52, "magnetic_order": "none"}, "notes_on_the_results": {"notes": ["Electrons, whose edge lies at the zone-boundary point k = (0.5, 0, 0): 51 mₑ along b, 280 at 4° from [101] and 1600 at 12° from [10−1], with a harmonic mean of 130. Their density-of-states mass, with all bands and valleys, is 33.7 mₑ. At the edge's own wavevector, the next band lies 0.04 eV higher. Among the states within 0.1 eV of the edge, that vertical distance falls to zero.", "HSE06 puts the conduction bottom at zone-boundary point k = (0.5, 0.5, −0.5), so the electrons' masses may differ from these.", "The gap of these bands, 0.23 eV, is well under HSE06's with spin–orbit coupling, 0.60, so their edges may be other states than the real ones, or have other shapes.", "The conduction band may be cerium's 4f, which r²SCAN misplaces.", "The remaining notes are on the crystal's structure and ground state.", "Its Ce comes out tetravalent, with no moment, which is doubtful in a compound without N, O, F or Cl: in our tests Ce was trivalent in all 30 such compounds that had a gap and a measured structure, though most of their formulas ask for that. So the real crystal, if it exists, may have moments on Ce, and then a narrower gap or none, whatever the method's usual error."], "on_the_method": {"known_error": "We have no test on bands as narrow as its electrons', whose masses depend strongly on the functional, and whose real carriers often hop as small polarons."}}, "run_times": {"this_property": ["r²SCAN+rVV10 single point with band energies, 6 runs (12 atoms, 60 k-points): from 12 s (bands at 44 k-points) to 53 s (bands at 320 k-points) on 16 vCPUs (Intel Xeon), summing to 3.1 min.", "BoltzTraP2, band interpolation and Boltzmann transport (12 atoms, 16 bands, 710 irreducible k-points): 25 s on 4 vCPUs (AMD EPYC).", "Together these used 52 vCPU-minutes."]}}